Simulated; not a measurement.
{"formula": "WO(Se2O5)(SeO3)", "space_group": "Cc", "property": "refractive index and optical absorption", "method": {"name": "r²SCAN+rVV10 by independent particles, moved to HSE06's gap, without excitons, local fields, phonons or spin–orbit coupling", "program": "dft", "known_error": "In our tests on 54 crystals with direct gaps over 1.2 eV, it missed the refractive index measured below the gap by 3% on average, while Abbe numbers were about a quarter too high, and absorption near the edge was often only half the measured."}, "notes": ["Local fields would lower the index and the absorption most for light polarised perpendicular to its layers. In our tests on four layered semiconductors, that index less the one within the layers was 0.2 to 0.6 too high, so a large birefringence may be half the real one, and a small one many times too small or of the wrong sign. If p, d or f levels of W form a band edge, spin–orbit coupling mixes them, which can brighten a weak or forbidden transition, though not one that parity forbids, and can shrink the spread between polarisations.", "The onsets share the error of HSE06's gap. In our tests on 25 oxides of early transition metals to which it gave 2 to 4 eV, HSE06 missed the measured gap, mostly an edge of absorption, by 0.4 eV on average, and was usually too wide.", "Coordinates of k are in the reciprocal axes of the conventional cell.", "The remaining notes are on the crystal's structure and ground state.", "The gap in r²SCAN+rVV10 is typically 20 to 30% too narrow, by our tests."], "structure": {"cell": {"a": 13.913, "b": 6.462, "c": 9.229, "beta": 115.97}, "sites": [["W", "4a", 0, 0.2431, 0], ["Se", "4a", 0.1051, 0.1721, 0.3981], ["Se", "4a", 0.2577, 0.442, 0.8301], ["Se", "4a", 0.3685, 0.0932, 0.1154], ["O", "4a", -0.0046, 0.1898, 0.1985], ["O", "4a", 0.0242, 0.0412, 0.4697], ["O", "4a", 0.1313, 0.3199, 0.0805], ["O", "4a", 0.179, 0.0062, 0.8753], ["O", "4a", 0.2829, 0.291, 0.7115], ["O", "4a", 0.3426, 0.3411, 0.0447], ["O", "4a", 0.3391, 0.3466, 0.3734], ["O", "4a", 0.4329, 0.0146, 0.0028], ["O", "4a", 0.483, 0.1589, 0.2875]], "relaxed_in": "r²SCAN+rVV10", "starting_structure": "a calculated one from the Alexandria database"}, "values": {"refractive_index_at_long_wavelengths": 2.07, "electronic_permittivity": 4.27, "refractive_index_at_589_nm": 2.14, "refractive_index_at_589_nm_by_polarisation": {"at 11° from a": 2.08, "along b": 2.08, "at 37° from c": 2.25}, "birefringence_at_long_wavelengths": 0.143, "birefringence_at_589_nm": 0.172, "abbe_number": 20, "onset_of_direct_absorption_at_1_per_μm_eV": 3.73, "onset_above_band_gap_eV": 0.16, "onset_of_direct_absorption_at_10_per_μm_eV": 4.23, "direct_absorption_at_589_nm_per_μm": 0, "efficiency_of_an_ideal_solar_cell_0.5_μm_thick_by_direct_absorption_percent": 0.4}, "ground_state": {"method": "r²SCAN+rVV10", "program": "dft", "energy_above_hull_meV_per_atom": 62, "magnetic_order": "none"}, "notes_on_the_results": {"notes": ["Every transition is moved up by 0.96 eV, which makes the least direct gap 3.68 eV, as in HSE06. The band gap in HSE06 is 3.57 eV, and without phonons nothing is absorbed between the two.", "The transition across r²SCAN+rVV10's least direct gap, at the zone-boundary point k = (1, 0, 0), is weak: its Kane energy 2|p|²/m is 0.02 eV, as a mean over polarisations. The first transition at that point whose mean Kane energy is 1 eV or more lies 1.36 eV higher.", "Some polarisation reaches 1 per μm at 3.70 eV, and at 4.07 eV all of them do, a spread of 0.37 eV. The first polarisation lies along c and the last at 3° from a, 69° apart.", "Up to 11 eV, the mean ε₂, smoothed by 0.1 eV, has peaks of 3.2 at 4.9 eV, 4.6 at 5.8 eV and 4.9 at 6.4 eV."]}, "run_times": {"this_property": ["HSE06 single point with band energies (26 atoms, 30 k-points, bands at 4 k-points): 64 s on 16 vCPUs (Intel Xeon).", "r²SCAN+rVV10 single point with independent-particle optics (26 atoms, 60 k-points, 206 bands, k·p interpolation between the k-points): 87 s on 16 vCPUs (Intel Xeon).", "r²SCAN+rVV10 single point with independent-particle optics (26 atoms, 60 k-points, 1 k-point for the optics, 52 empty bands): 26 s on 16 vCPUs (AMD EPYC).", "Together these used 47 vCPU-minutes."]}}